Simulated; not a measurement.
{"material": "amorphous Sn₀.₆Hf₀.₄O₂ on Si", "family": "amorphous insulators on silicon, germanium and other cubic channels", "design": {"channel": "Si", "host": "Sn", "guest": "Hf", "share": 0.4, "nitrogen": 0}, "what": "one cell of amorphous Sn₀.₆Hf₀.₄O₂", "formula": "Hf14Sn21O70", "method": "Quenched from the melt with the learned potential PET-MAD, which also gave the vibrations, and relaxed with its cell in r²SCAN (our DFT code). The gap with vibrations is from one snapshot, so its difference from the gap at rest is noisy. A gap is at Γ. It passes over one filled level for every 20 anions, and up to as many empty ones that are spread over fewer than ten atoms. The optical permittivity is from r²SCAN in VASP.", "check_against_measurements": {"summary": "This method failed its check, against internal photoemission from one group on 12 channels and photoemission from seven groups on silicon. Between channels, a change in the insulator's conduction edge over the channel's valence edge was 0.68 eV off (root mean square), where 0.5 was allowed and predicting no change gives 0.70. A change of insulator was 0.69 eV off for electrons, against 0.64, and 0.87 for holes, against 0.92. Without silica, both were about twice as far off as predicting no change. Against internal photoemission, the conduction edges of insulators other than silica lay 0.5 eV too low on silicon, on average, and 0.5 eV too high on germanium. Barriers for holes were 0.7 eV too high on average, and Al₂O₃'s and HfO₂'s on silicon 0.9 to 2.3 eV too high. Nine of the alloy channels weren't compared, SiGe among them. The channel's gap, which the barrier for electrons subtracts, is unchecked, as are the density, the permittivity and the bonds.", "properties": {}}, "caveats": ["By our own rule, a cell is partly crystallised if its cations' strongest Bragg peak is over half a perfect crystal's. Glassy ones have 0.15 to 0.4 of it, and some lie between.", "The hybrid's gaps of these glasses can miss those of real films by about 2 eV either way. Silica's is 9.9 eV against a measured 8.9 (Afanas'ev and Stesmans, 2000)."], "quench_ps": 13.8, "partly_crystallised": false, "density_g_cm3": 7.375, "optical_permittivity_zz": 4.11, "gap_ev": {"r2scan": 2.382, "hse06": 3.412, "dielectric_dependent_pbe0": 4.089, "dielectric_dependent_pbe0_with_vibrations": 3.881}, "cations": {"Hf": {"anions_around": 6.5, "median_bond_angstrom": 2.118}, "Sn": {"anions_around": 5.571, "median_bond_angstrom": 2.056}}, "largest_force_left_ev_angstrom": 0.045, "structure_from_learned_potential": {"lattice_angstrom": [[11.104, 0.0, 0.0], [0.0, 11.104, 0.0], [0.0, 0.0, 11.104]], "sites_fractional": [["O", 0.4877, 0.9917, 0.8007], ["Hf", 0.8376, 0.2485, 0.642], ["Sn", 0.3817, 0.6139, 0.7346], ["O", 0.4873, 0.5013, 0.6215], ["Hf", 0.8257, 0.5001, 0.4844], ["Hf", 0.7191, 0.0466, 0.42], ["O", 0.3165, 0.1311, 0.4512], ["O", 0.102, 0.9274, 0.4476], ["O", 0.1992, 0.6187, 0.035], ["O", 0.4489, 0.4748, 0.1463], ["O", 0.8307, 0.7895, 0.143], ["O", 0.2074, 0.3901, 0.0528], ["O", 0.3464, 0.7558, 0.8303], ["Sn", 0.0026, 0.1225, 0.1901], ["O", 0.1007, 0.09, 0.613], ["Sn", 0.5047, 0.1447, 0.0361], ["Hf", 0.8156, 0.7795, 0.5961], ["Sn", 0.9898, 0.0778, 0.4712], ["Hf", 0.1775, 0.7947, 0.0975], ["Hf", 0.4757, 0.1557, 0.362], ["O", 0.9826, 0.5344, 0.1252], ["O", 0.9232, 0.1962, 0.7826], ["O", 0.3719, 0.774, 0.1259], ["O", 0.3856, 0.5936, 0.4299], ["O", 0.2719, 0.9117, 0.99], ["Hf", 0.8112, 0.5665, 0.7833], ["Sn", 0.5518, 0.4719, 0.9838], ["O", 0.0176, 0.308, 0.2227], ["O", 0.5015, 0.9675, 0.07], ["Sn", 0.7103, 0.7288, 0.0232], ["O", 0.9646, 0.8702, 0.6592], ["O", 0.6698, 0.1855, 0.7117], ["O", 0.0364, 0.8045, 0.9937], ["O", 0.6485, 0.9616, 0.2758], ["O", 0.6166, 0.5081, 0.3945], ["Sn", 0.486, 0.9232, 0.6305], ["O", 0.7868, 0.6652, 0.4219], ["Sn", 0.9572, 0.858, 0.847], ["Sn", 0.8705, 0.3958, 0.1428], ["O", 0.0004, 0.5943, 0.8238], ["O", 0.7122, 0.374, 0.5749], ["O", 0.8437, 0.1948, 0.122], ["O", 0.0154, 0.4903, 0.47], ["Sn", 0.0828, 0.3432, 0.3878], ["Sn", 0.0635, 0.4987, 0.9697], ["O", 0.8183, 0.7541, 0.7936], ["O", 0.1917, 0.6703, 0.2597], ["O", 0.8901, 0.0622, 0.3209], ["O", 0.1151, 0.1498, 0.3424], ["Sn", 0.275, 0.517, 0.1725], ["O", 0.6588, 0.2109, 0.3737], ["O", 0.4563, 0.7446, 0.6156], ["O", 0.5668, 0.7814, 0.3932], ["O", 0.1166, 0.9459, 0.8084], ["O", 0.6713, 0.9038, 0.6607], ["Sn", 0.2639, 0.1697, 0.621], ["O", 0.3115, 0.9816, 0.6333], ["Hf", 0.5655, 0.6381, 0.4982], ["Sn", 0.2317, 0.0043, 0.3391], ["O", 0.1499, 0.423, 0.8217], ["O", 0.1265, 0.9592, 0.1954], ["O", 0.3334, 0.8538, 0.3725], ["Sn", 0.1426, 0.9064, 0.6311], ["O", 0.8439, 0.9939, 0.8852], ["O", 0.4099, 0.2862, 0.6387], ["O", 0.2383, 0.1872, 0.7996], ["O", 0.9522, 0.2596, 0.4892], ["O", 0.4853, 0.3011, 0.9366], ["O", 0.8055, 0.4131, 0.3156], ["O", 0.656, 0.4458, 0.8225], ["Hf", 0.4818, 0.8667, 0.2417], ["Sn", 0.198, 0.0582, 0.9264], ["Sn", 0.2477, 0.7064, 0.4248], ["O", 0.2363, 0.4307, 0.3334], ["O", 0.3191, 0.1655, 0.0096], ["O", 0.8329, 0.0813, 0.5626], ["O", 0.9201, 0.362, 0.9678], ["O", 0.6327, 0.8537, 0.9191], ["O", 0.6716, 0.1342, 0.951], ["O", 0.5493, 0.6509, 0.9595], ["O", 0.7004, 0.6261, 0.6306], ["O", 0.6063, 0.7437, 0.1749], ["O", 0.9056, 0.423, 0.6817], ["Sn", 0.8676, 0.1787, 0.9453], ["Hf", 0.0665, 0.5164, 0.666], ["Hf", 0.2951, 0.3333, 0.9059], ["Sn", 0.5751, 0.3445, 0.6961], ["O", 0.1925, 0.3257, 0.5427], ["O", 0.0439, 0.1135, 0.0103], ["O", 0.396, 0.484, 0.8607], ["O", 0.9247, 0.6313, 0.612], ["O", 0.5428, 0.0335, 0.4924], ["O", 0.3892, 0.0361, 0.2547], ["Hf", 0.7413, 0.7938, 0.295], ["Hf", 0.3481, 0.4244, 0.5014], ["O", 0.1771, 0.7348, 0.5849], ["O", 0.5234, 0.2245, 0.1925], ["Hf", 0.617, 0.3728, 0.2801], ["O", 0.2539, 0.5316, 0.6339], ["Sn", 0.4471, 0.8305, 0.9573], ["Sn", 0.6709, 0.0061, 0.8191], ["O", 0.807, 0.8841, 0.4454], ["O", 0.458, 0.3337, 0.3905], ["O", 0.6812, 0.4144, 0.11], ["O", 0.7875, 0.5838, 0.9591]]}, "structure_after_r2scan": {"lattice_angstrom": [[11.48, -0.141, -0.082], [-0.141, 11.269, 0.069], [-0.082, 0.069, 10.64]], "sites_fractional": [["O", 0.4812, 0.0047, 0.7857], ["Hf", 0.8364, 0.2603, 0.6069], ["Sn", 0.4605, 0.6291, 0.7665], ["O", 0.4919, 0.501, 0.6184], ["Hf", 0.8329, 0.5515, 0.4396], ["Hf", 0.6924, 0.0003, 0.4807], ["O", 0.3101, 0.1177, 0.4704], ["O", 0.0861, 0.9103, 0.4668], ["O", 0.2248, 0.6207, 0.0395], ["O", 0.4576, 0.5079, 0.166], ["O", 0.8478, 0.8314, 0.0535], ["O", 0.2213, 0.3978, 0.0446], ["O", 0.3776, 0.7846, 0.8016], ["Sn", 0.9966, 0.1373, 0.1885], ["O", 0.0784, 0.0821, 0.6152], ["Sn", 0.5074, 0.1833, 0.0472], ["Hf", 0.8068, 0.7718, 0.6317], ["Sn", 0.9845, 0.059, 0.4569], ["Hf", 0.2145, 0.7937, 0.0997], ["Hf", 0.4718, 0.1373, 0.3883], ["O", 0.9902, 0.5261, 0.1079], ["O", 0.898, 0.2144, 0.7684], ["O", 0.4067, 0.7901, 0.0999], ["O", 0.3829, 0.5766, 0.4221], ["O", 0.2809, 0.9324, 0.9835], ["Hf", 0.8151, 0.5078, 0.821], ["Sn", 0.5747, 0.4807, 0.034], ["O", 0.023, 0.3129, 0.2141], ["O", 0.5147, 0.008, 0.069], ["Sn", 0.7081, 0.7319, 0.9801], ["O", 0.9433, 0.85, 0.7305], ["O", 0.6648, 0.1772, 0.6758], ["O", 0.0726, 0.7925, 0.9978], ["O", 0.67, 0.9558, 0.2928], ["O", 0.6352, 0.5177, 0.3564], ["Sn", 0.4208, 0.8954, 0.6369], ["O", 0.8424, 0.675, 0.3112], ["Sn", 0.9576, 0.8992, 0.9195], ["Sn", 0.8645, 0.4047, 0.1364], ["O", 0.9829, 0.5906, 0.8299], ["O", 0.7066, 0.3646, 0.5278], ["O", 0.848, 0.2037, 0.1152], ["O", 0.0152, 0.4935, 0.4574], ["Sn", 0.0833, 0.3471, 0.3884], ["Sn", 0.0936, 0.5217, 0.9628], ["O", 0.766, 0.6863, 0.8044], ["O", 0.2193, 0.6668, 0.2729], ["O", 0.9131, 0.0043, 0.2835], ["O", 0.1161, 0.1251, 0.3337], ["Sn", 0.2884, 0.5142, 0.1824], ["O", 0.6496, 0.1649, 0.4022], ["O", 0.5024, 0.7357, 0.6202], ["O", 0.5288, 0.7764, 0.3747], ["O", 0.0961, 0.9735, 0.8316], ["O", 0.6929, 0.9149, 0.6594], ["Sn", 0.2366, 0.1622, 0.6341], ["O", 0.2734, 0.9831, 0.6784], ["Hf", 0.5514, 0.6286, 0.4631], ["Sn", 0.2354, 0.9788, 0.3698], ["O", 0.1451, 0.4438, 0.8048], ["O", 0.1661, 0.9086, 0.222], ["O", 0.3153, 0.8442, 0.478], ["Sn", 0.1078, 0.8975, 0.6613], ["O", 0.8238, 0.0184, 0.8903], ["O", 0.3865, 0.2937, 0.6829], ["O", 0.1987, 0.2091, 0.8081], ["O", 0.9577, 0.2436, 0.4658], ["O", 0.4823, 0.3433, 0.9595], ["O", 0.8224, 0.401, 0.3185], ["O", 0.6635, 0.421, 0.7883], ["Hf", 0.5203, 0.8729, 0.2235], ["Sn", 0.2002, 0.077, 0.9362], ["Sn", 0.2413, 0.6814, 0.4608], ["O", 0.247, 0.4066, 0.3319], ["O", 0.3355, 0.1819, 0.9923], ["O", 0.837, 0.0805, 0.5476], ["O", 0.8667, 0.3756, 0.9468], ["O", 0.6185, 0.8662, 0.9036], ["O", 0.6504, 0.163, 0.931], ["O", 0.5527, 0.6328, 0.9284], ["O", 0.7118, 0.6342, 0.5526], ["O", 0.6563, 0.7716, 0.1558], ["O", 0.8938, 0.4365, 0.664], ["Sn", 0.8268, 0.1973, 0.9306], ["Hf", 0.0538, 0.5469, 0.6532], ["Hf", 0.3029, 0.3514, 0.883], ["Sn", 0.5709, 0.3351, 0.6543], ["O", 0.1909, 0.3116, 0.5414], ["O", 0.048, 0.082, 0.0266], ["O", 0.3634, 0.5082, 0.8382], ["O", 0.928, 0.6569, 0.5755], ["O", 0.5157, 0.0047, 0.5207], ["O", 0.3988, 0.0002, 0.2877], ["Hf", 0.8034, 0.8386, 0.256], ["Hf", 0.3401, 0.417, 0.5142], ["O", 0.1493, 0.727, 0.6267], ["O", 0.5058, 0.2329, 0.226], ["Hf", 0.6438, 0.3436, 0.3305], ["O", 0.2218, 0.5362, 0.5742], ["Sn", 0.4452, 0.8901, 0.9402], ["Sn", 0.6587, 0.0232, 0.8016], ["O", 0.8043, 0.86, 0.457], ["O", 0.4832, 0.315, 0.4561], ["O", 0.677, 0.3667, 0.1359], ["O", 0.7453, 0.5562, 0.0162]]}, "run_times": ["r²SCAN and HSE06 on the channel's crystal in our DFT code (8 atoms): 26 s on 16 vCPUs (Intel Xeon).", "melt, quench and vibrations of the glass with PET-MAD, 6 runs (105 atoms): 1,326 to 1,436 s each on 4 vCPUs (Intel Xeon).", "r²SCAN relaxation of the glass in our DFT code, 6 runs (105 atoms): 171 to 917 s each on 16 vCPUs (AMD EPYC, Intel Xeon).", "levels of the glass in our DFT code, once with HSE06 and twice with dielectric-dependent PBE0, 6 runs (105 atoms): 366 to 795 s each on 16 vCPUs (AMD EPYC, Intel Xeon).", "melt and quench of the insulator on the channel with PET-MAD, 10 runs (224 atoms): 489 to 1,281 s each on 16 vCPUs (AMD EPYC, Intel Xeon).", "r²SCAN relaxation of the stack in our DFT code, 10 runs (224 atoms): 305 to 777 s each on 16 vCPUs (AMD EPYC, Intel Xeon)."]}